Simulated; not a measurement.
{"formula": "Cu2ZnGeS4", "space_group": "I-42m", "property": "second-order optical susceptibility", "method": {"name": "r²SCAN perturbation theory to third order, for the electrons at low frequency with the ions held", "program": "The DFT code, with our own scripts for the figures over directions", "known_error": "In our tests on CdTe, ZnGeP₂, GaAs and ZnO, whose gaps in r²SCAN are under 1.5 eV, the largest entries were 1.2, 1.2, 1.35 and 3.2 times those measured with infrared light (ZnO's by Zu et al., arXiv:2304.14532), and a smaller entry was far rougher."}, "notes": ["The response has local fields but no excitons, and keeps r²SCAN's own gap, which is about 0.8 eV on its k-mesh, though a mesh can miss the band edges.", "d is half of χ⁽²⁾, in Voigt's notation with x, y and z along a, b and c. Symmetry, and Kleinman's at low frequency, gives the entries that aren't listed, and all change sign in the inverted crystal.", "A powder's d is Kurtz and Perry's root mean square over orientations, which ignores phase matching. The largest d is a size, without its sign.", "Where copper's 3d shell is filled, it lies too high in r²SCAN, which tends to make the gap far too narrow, so the electrons' response may be several times too large.", "A direction in square brackets is a lattice vector's.", "The remaining notes are on the crystal's structure and ground state.", "r²SCAN puts Cu's and Ag's filled d levels too high, so such a compound's gap is typically 0.6 to 1.1 eV too narrow, and can close."], "values": {"powder_d_pm_per_V": 38.6, "largest_d_with_pump_and_harmonic_polarised_alike_pm_per_V": 52.7, "light_polarised_for_that_d": "along [221]", "d_pm_per_V": {"d14": -45.6}, "refractive_indices_for_light_polarised": {"across c": 2.797, "along c": 2.95}, "miller_ratio_pm_per_V": 0.107}, "measured": ["Measured on Cu2ZnGeS4 (I-4): refractive index 2.65 (at 886 nm, variable-angle spectroscopic ellipsometry).", "Measured on Cu2ZnGeS4 (phase not stated): refractive index 2.65 (at 886 nm, at photon energy 1.4 eV)."], "structure": {"cell": {"a": 5.28, "c": 10.626}, "sites": [["Cu", "4d", 0, 0.5, 0.25], ["Zn", "2a", 0, 0, 0], ["Ge", "2b", 0, 0, 0.5], ["S", "8i", 0.2422, 0.2422, 0.373]], "relaxed_in": "r²SCAN", "starting_structure": "a calculated one from the Materials Project"}, "ground_state": {"method": "r²SCAN", "program": "dft", "energy_above_hull_meV_per_atom": 0, "magnetic_order": "none"}, "notes_on_the_results": {"notes": ["Miller's ratio is the powder's d over the cube of the mean linear susceptibility. The run bounds its own numerical error at 1.70 pm/V in an entry of d."]}, "run_times": {"this_property": ["r²SCAN DFPT Raman tensors and χ⁽²⁾ with their ground state (8 atoms, 5×5×5 k-mesh, 640-point k-mesh for the field's response in a reduced basis): 34 min on 16 vCPUs (AMD EPYC)."]}}